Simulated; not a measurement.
{"subject": "A step of wet etching: the Si–O bond of Si(OH)₂–O in the ring Si(OH)₂O(SiH₂O)₃, attacked in water by H₃PO₄, with 3 further water molecules", "context": "The cluster is a free molecule that stands for one site of SiO₂, with no lattice to hold it. The etchant is met in hot phosphoric acid. Clusters and etchants are crossed systematically, so this needn't be a workable etch, and one step's rate isn't a film's etch rate.", "cluster_smiles": "O[Si:1]1(O)O[SiH2]O[SiH2]O[SiH2][O:2]1", "etchant_smiles": "[OH:3]P(O)(O)=O", "numbered_atoms": "1 is the centre, 2 leaves it, and 3 or an atom like it attacks. Protons on N, O, S and halogens are free to move, so the names are of the starting forms.", "total_charge": 0, "method": {"search": "A learned potential (OrbMol-v2), with a correction for the solvent that we fitted to DFT, searched at random for the complexes, intermediates and saddles, with protons passing directly or by way of the other molecules. It kept only paths on which the named etchant breaks the named bond, though a water may bind the centre too, and which leave the cluster's other bonds whole. So an attack by another of the molecules, on another bond or on a capping group may be faster. Most of that search ran on a quicker network that we taught to copy the potential, which then refined the lowest. All structures are closed shells, so no path by way of radicals, or of the solid's own electrons and holes, was searched.", "structures_and_vibrations": "B3LYP-D4 in PySCF, in a C-PCM continuum of water with SMD's radii (but at least 2 Å for metals), then converged the lowest candidates, followed each saddle downhill to both its ends by relaxations in short steps, and gave the vibrations, by differences of its forces. Its basis is def2-SVP on H to F, and def2-TZVP on heavier atoms without the main groups' f functions, with diffuse functions on N, chalcogens and halogens. Every structure, vibration and energy here is from DFT or beyond. ", "energies": "Final energies are single points by PySCF, in the def2-TZVPD basis with density fitting, in SMD's continuum of water at 25 °C, with SMD18's radii for Br and I and at least 2 Å for each metal. Elements past Kr have def2's scalar-relativistic core potentials, and there is no other relativity, no spin–orbit coupling and no counterpoise correction. The second continuum is C-PCM, with 1.2 times the van der Waals radii (1.32 Å for H, and at least 2.4 Å for metals) and no surface tensions. The values in a vacuum are on the same structures. There most ions with two or more negative charges don't bind their last electrons, which only the basis holds in. CCSD(T) is a composite estimate of its basis limit in a vacuum, with ωB97M-V's solvation energy added: Hartree–Fock in quadruple zeta, MP2's correlation extrapolated from triple and quadruple zeta (both by PySCF), and Psi4's DLPNO-CCSD(T) less its local MP2 in triple zeta, with its normal cut-offs, but for a tight one on pairs and looser ones on triples. The bases are jun-cc-pV(n+d)Z for H, B to F and Al to Cl, cc-pwCVnZ for the d block, and aug-cc-pwCVnZ less its highest diffuse shell for the heavier p block, with core potentials from Cu on. The d block's outer cores and the heavier p block's d shells are correlated, and other cores are frozen. On 14 small reactions of ours, the local approximation was 0.014 eV (0.6% of their mean size) from canonical CCSD(T) on average, and at most 0.04 eV (3%), and bound every complex a little too weakly.", "charges_and_bond_orders": "Charges, Wiberg's bond orders (both in intrinsic atomic orbitals) and frontier levels are ωB97M-V's in SMD. Atoms are numbered by their lines in that point's own structure, and angles are in degrees.", "free_energies": "A free energy adds to each method's energy the zero-point and thermal terms of a rigid rotor and harmonic oscillator, with Grimme's free-rotor entropy for soft modes, at 1 mol/L. Each state is the lowest arrangement that was found for it, with no symmetry number or entropy of conformers, so values are for one bond. Changes of conformer and of hydrogen bonds, the moves of protons away from an intermediate's centre or within the reactants' and products' complexes, and a metal's uptake of water are all taken to be fast.", "barriers_and_rates": "The barrier is the largest rise in free energy along the path, from the separate reactants, their complex, or any intermediate that is reached before that rise's top. B3LYP-D4, with estimated thermal terms, judges which minima off the path are so reached. But where such a minimum seemed deep enough to raise the barrier, and its way in lay within about 30 kJ/mol of that top, ωB97M-V at 25 °C settles it for all methods. Every method's barrier is along the path that is lowest by ωB97M-V, which needn't be its own lowest. Rates are Eyring's, with no tunnelling or recrossing. The continuum is that of pure water at 25 °C at every temperature, which is a rough stand-in for a hot or concentrated bath, and its own entropy is counted in the energy. Bringing molecules together costs a gas's entropy here, so a barrier from the separate reactants probably grows too fast with temperature, by roughly 15 kJ/mol in 100 K, and these rates give no reliable activation energy."}, "known_errors": "These calculations missed their check against measurements, in every method. On 31 measured rates of molecules in water, ωB97M-V's barriers are 13 kJ/mol (17%) off on average, which is over a hundredfold in rate. It orders 49 of 53 clearly different pairs of molecules' rates rightly, but its differences are about as far off as the measured ones are large. Against 19 etch rates of Si, Ge and their compounds, each taken as one site's barrier, it's 27 kJ/mol (30%) off, and orders only 16 of 21 clear pairs rightly, so it doesn't predict selectivities. Its 22 activation energies are 30 kJ/mol (51%) too low on average. No molecule tested an oxidation, fluoride's attack on Si, or any bond of Si or Ge but Si–O, and nothing tested HfO₂, ZrO₂, a low-k film or any III–V compound but AlN. For Si–O bonds, ωB97M-V's barriers are 13 kJ/mol (19%) too high on average for four methylsiloxanes with H₃O⁺ and OH⁻, but 30 (30%) too low against six etch rates of silica. In our own tests, three new searches in place of the one, with an earlier and less thorough way of following them up, moved 102 barriers by 4 kJ/mol (6%) on average, 13 of them by over 10, and by at most 26. Converging and vibrating the structures again in a triple-zeta basis on every atom moved 21 smaller cases' barriers by 1.2 kJ/mol (1.4%) on average, and by at most 4. The forces leave out the grid's response. Adding it, on a finer grid, moved 34 structures' free energies by 0.3 kJ/mol on average (0.4% of a typical barrier), and by at most 3.", "separate_reactants": {"about": "The zero of every level is the cluster alone at 1 mol/L, and the etchant together with its waters at 1 mol/L, each in the continuum.", "cluster": {"centre": "Si2", "centre's_charge": 1.97, "centre's_neighbours": [{"atoms": "Si2–O10", "group": "O(Si), which leaves", "length_ang": 1.622, "bond_order": 0.71, "charge": -1.02, "hydrogen_bonds_accepted": 0}, {"atoms": "Si2–O1", "group": "OH", "length_ang": 1.634, "bond_order": 0.75, "charge": -0.91, "hydrogen_bonds_accepted": 0, "angle_from_the_leaving_atom": 105}, {"atoms": "Si2–O3", "group": "OH", "length_ang": 1.631, "bond_order": 0.76, "charge": -0.91, "hydrogen_bonds_accepted": 0, "angle_from_the_leaving_atom": 111}, {"atoms": "Si2–O4", "group": "O(Si)", "length_ang": 1.618, "bond_order": 0.72, "charge": -1.02, "hydrogen_bonds_accepted": 0, "angle_from_the_leaving_atom": 111}], "highest_filled_eV": -10.744, "lowest_empty_eV": 0.69, "imaginary_modes_counted_as_real_per_cm": ["8i"]}, "etchant_with_its_waters": {"molecules": "H₃PO₄ + 3 H₂O", "highest_filled_eV": -11.023, "imaginary_modes_counted_as_real_per_cm": ["14i"]}}, "mechanism": "associative: the centre takes a new group, and the bond breaks afterwards", "lowest_path_found": [{"point": "the reactants' complex", "molecules": "Si₄H₈O₆ + H₃PO₄ + 3 H₂O", "free_energy_at_25_C_kJ_per_mol": {"ωB97M-V": 25.4, "PBE0-D3(BJ)": 18.1, "r²SCAN-D4": 18.7, "LC-ωPBE-D3(BJ)": 23.6, "ωB97M-V in C-PCM": 29.4}, "energy_without_thermal_terms_by_ωB97M-V_kJ_per_mol": -47.6, "centre": "Si2", "centre's_charge": 1.96, "centre's_neighbours": [{"atoms": "Si2–O10", "group": "O(Si), which leaves", "length_ang": 1.619, "bond_order": 0.73, "charge": -1.01, "hydrogen_bonds_accepted": 0}, {"atoms": "Si2–O1", "group": "OH", "length_ang": 1.626, "bond_order": 0.78, "charge": -0.9, "hydrogen_bonds_accepted": 0, "angle_from_the_leaving_atom": 106}, {"atoms": "Si2–O3", "group": "OH", "length_ang": 1.638, "bond_order": 0.71, "charge": -0.88, "hydrogen_bonds_accepted": 2, "angle_from_the_leaving_atom": 110}, {"atoms": "Si2–O4", "group": "O(Si)", "length_ang": 1.623, "bond_order": 0.72, "charge": -1.01, "hydrogen_bonds_accepted": 0, "angle_from_the_leaving_atom": 111}], "imaginary_modes_counted_as_real_per_cm": ["6i"]}, {"point": "saddle 1", "what": "Between the two ends of its descents, Si2–O15 forms.", "unstable_mode_per_cm": "118i", "that_mode_mostly_changes": ["Si2–O15"], "free_energy_at_25_C_kJ_per_mol": {"ωB97M-V": 58.7, "PBE0-D3(BJ)": 57.9, "r²SCAN-D4": 54.9, "LC-ωPBE-D3(BJ)": 59.4, "ωB97M-V in C-PCM": 50.6}, "energy_without_thermal_terms_by_ωB97M-V_kJ_per_mol": -18.6, "centre": "Si2", "centre's_charge": 1.9, "centre's_neighbours": [{"atoms": "Si2–O10", "group": "O(Si), which leaves", "length_ang": 1.663, "bond_order": 0.66, "charge": -0.99, "hydrogen_bonds_accepted": 1}, {"atoms": "Si2–O1", "group": "OH", "length_ang": 1.652, "bond_order": 0.73, "charge": -0.86, "hydrogen_bonds_accepted": 1, "angle_from_the_leaving_atom": 114}, {"atoms": "Si2–O3", "group": "OH", "length_ang": 1.65, "bond_order": 0.73, "charge": -0.88, "hydrogen_bonds_accepted": 1, "angle_from_the_leaving_atom": 117}, {"atoms": "Si2–O4", "group": "O(Si)", "length_ang": 1.67, "bond_order": 0.64, "charge": -1.02, "hydrogen_bonds_accepted": 0, "angle_from_the_leaving_atom": 99}, {"atoms": "Si2–O15", "group": "O(P)", "length_ang": 2.242, "bond_order": 0.23, "charge": -1.01, "hydrogen_bonds_accepted": 0, "angle_from_the_leaving_atom": 84}]}, {"point": "intermediate 1", "what": "an adduct", "molecules": "Si₄H₁₁PO₁₀ + 3 H₂O", "free_energy_at_25_C_kJ_per_mol": {"ωB97M-V": 52.3, "PBE0-D3(BJ)": 48.4, "r²SCAN-D4": 45.1, "LC-ωPBE-D3(BJ)": 49.1, "ωB97M-V in C-PCM": 43.5}, "energy_without_thermal_terms_by_ωB97M-V_kJ_per_mol": -25.1, "centre": "Si2", "centre's_charge": 1.87, "centre's_neighbours": [{"atoms": "Si2–O10", "group": "O(Si), which leaves", "length_ang": 1.689, "bond_order": 0.62, "charge": -0.99, "hydrogen_bonds_accepted": 1}, {"atoms": "Si2–O1", "group": "OH", "length_ang": 1.673, "bond_order": 0.7, "charge": -0.86, "hydrogen_bonds_accepted": 1, "angle_from_the_leaving_atom": 117}, {"atoms": "Si2–O3", "group": "OH", "length_ang": 1.674, "bond_order": 0.69, "charge": -0.88, "hydrogen_bonds_accepted": 1, "angle_from_the_leaving_atom": 118}, {"atoms": "Si2–O4", "group": "O(Si)", "length_ang": 1.716, "bond_order": 0.58, "charge": -1.03, "hydrogen_bonds_accepted": 0, "angle_from_the_leaving_atom": 94}, {"atoms": "Si2–O15", "group": "O(P)", "length_ang": 1.888, "bond_order": 0.42, "charge": -0.97, "hydrogen_bonds_accepted": 0, "angle_from_the_leaving_atom": 88}], "imaginary_modes_counted_as_real_per_cm": ["24i"]}, {"point": "saddle 2", "what": "Between the two ends of its descents, H33 moves from O17 to O10.", "unstable_mode_per_cm": "565i", "that_mode_mostly_changes": ["O10–H33", "O17–H33"], "free_energy_at_25_C_kJ_per_mol": {"ωB97M-V": 72.5, "PBE0-D3(BJ)": 72.0, "r²SCAN-D4": 67.6, "LC-ωPBE-D3(BJ)": 68.2, "ωB97M-V in C-PCM": 77.1}, "energy_without_thermal_terms_by_ωB97M-V_kJ_per_mol": -2.4, "centre": "Si2", "centre's_charge": 1.86, "centre's_neighbours": [{"atoms": "Si2–O10", "group": "O(Si), which leaves", "length_ang": 1.856, "bond_order": 0.43, "charge": -0.91, "hydrogen_bonds_accepted": 1}, {"atoms": "Si2–O1", "group": "OH", "length_ang": 1.667, "bond_order": 0.71, "charge": -0.87, "hydrogen_bonds_accepted": 1, "angle_from_the_leaving_atom": 88}, {"atoms": "Si2–O3", "group": "OH", "length_ang": 1.649, "bond_order": 0.73, "charge": -0.89, "hydrogen_bonds_accepted": 0, "angle_from_the_leaving_atom": 86}, {"atoms": "Si2–O4", "group": "O(Si)", "length_ang": 1.672, "bond_order": 0.65, "charge": -1.01, "hydrogen_bonds_accepted": 1, "angle_from_the_leaving_atom": 91}, {"atoms": "Si2–O15", "group": "O(P)", "length_ang": 1.803, "bond_order": 0.5, "charge": -0.98, "hydrogen_bonds_accepted": 0, "angle_from_the_leaving_atom": 177}], "other_changing_bonds": [{"atoms": "O10–H33", "length_ang": 1.211, "bond_order": 0.41}, {"atoms": "O17–H33", "length_ang": 1.207, "bond_order": 0.42}]}, {"point": "intermediate 2", "what": "an adduct", "molecules": "Si₄H₁₁PO₁₀ + 3 H₂O", "free_energy_at_25_C_kJ_per_mol": {"ωB97M-V": 59.2, "PBE0-D3(BJ)": 65.0, "r²SCAN-D4": 62.4, "LC-ωPBE-D3(BJ)": 58.9, "ωB97M-V in C-PCM": 63.6}, "energy_without_thermal_terms_by_ωB97M-V_kJ_per_mol": -15.8, "note": "It's the same molecule as intermediate 3, but for its conformer and any protons away from the centre, with a like group named as the one that leaves. So no saddle need be crossed between them.", "centre": "Si2", "centre's_charge": 1.88, "centre's_neighbours": [{"atoms": "Si2–O10", "group": "OH(Si), which leaves", "length_ang": 2.022, "bond_order": 0.31, "charge": -0.84, "hydrogen_bonds_accepted": 0}, {"atoms": "Si2–O1", "group": "OH", "length_ang": 1.65, "bond_order": 0.75, "charge": -0.91, "hydrogen_bonds_accepted": 0, "angle_from_the_leaving_atom": 84}, {"atoms": "Si2–O3", "group": "OH", "length_ang": 1.642, "bond_order": 0.74, "charge": -0.9, "hydrogen_bonds_accepted": 0, "angle_from_the_leaving_atom": 82}, {"atoms": "Si2–O4", "group": "O(Si)", "length_ang": 1.645, "bond_order": 0.68, "charge": -1.02, "hydrogen_bonds_accepted": 0, "angle_from_the_leaving_atom": 88}, {"atoms": "Si2–O15", "group": "O(P)", "length_ang": 1.755, "bond_order": 0.54, "charge": -0.98, "hydrogen_bonds_accepted": 0, "angle_from_the_leaving_atom": 176}]}, {"point": "saddle 3", "what": "Between the two ends of its descents, Si2–O10 breaks.", "unstable_mode_per_cm": "86i", "that_mode_mostly_changes": ["Si2–O10"], "free_energy_at_25_C_kJ_per_mol": {"ωB97M-V": 59.1, "PBE0-D3(BJ)": 65.5, "r²SCAN-D4": 62.7, "LC-ωPBE-D3(BJ)": 60.5, "ωB97M-V in C-PCM": 62.3}, "energy_without_thermal_terms_by_ωB97M-V_kJ_per_mol": -14.6, "note": "By ωB97M-V, with the thermal terms, it lies under a neighbouring minimum, and so is no barrier from that side.", "centre": "Si2", "centre's_charge": 1.9, "centre's_neighbours": [{"atoms": "Si2–O10", "group": "OH(Si), which leaves", "length_ang": 2.217, "bond_order": 0.22, "charge": -0.86, "hydrogen_bonds_accepted": 0}, {"atoms": "Si2–O1", "group": "OH", "length_ang": 1.641, "bond_order": 0.76, "charge": -0.9, "hydrogen_bonds_accepted": 0, "angle_from_the_leaving_atom": 81}, {"atoms": "Si2–O3", "group": "OH", "length_ang": 1.634, "bond_order": 0.75, "charge": -0.9, "hydrogen_bonds_accepted": 0, "angle_from_the_leaving_atom": 79}, {"atoms": "Si2–O4", "group": "O(Si)", "length_ang": 1.634, "bond_order": 0.7, "charge": -1.01, "hydrogen_bonds_accepted": 0, "angle_from_the_leaving_atom": 84}, {"atoms": "Si2–O15", "group": "O(P)", "length_ang": 1.724, "bond_order": 0.57, "charge": -0.98, "hydrogen_bonds_accepted": 0, "angle_from_the_leaving_atom": 177}], "other_imaginary_modes_counted_as_real_per_cm": ["64i"]}, {"point": "the products' complex", "molecules": "Si₄H₁₁PO₁₀ + 3 H₂O", "free_energy_at_25_C_kJ_per_mol": {"ωB97M-V": 28.5, "PBE0-D3(BJ)": 21.3, "r²SCAN-D4": 21.5, "LC-ωPBE-D3(BJ)": 25.3, "ωB97M-V in C-PCM": 27.6}, "energy_without_thermal_terms_by_ωB97M-V_kJ_per_mol": -42.3, "centre": "Si2", "centre's_charge": 1.96, "centre's_neighbours": [{"atoms": "Si2–O10", "group": "OH(Si), which leaves", "length_ang": 3.45, "bond_order": 0, "charge": -0.9, "hydrogen_bonds_accepted": 1}, {"atoms": "Si2–O1", "group": "OH", "length_ang": 1.615, "bond_order": 0.8, "charge": -0.92, "hydrogen_bonds_accepted": 0}, {"atoms": "Si2–O3", "group": "OH", "length_ang": 1.634, "bond_order": 0.75, "charge": -0.88, "hydrogen_bonds_accepted": 1}, {"atoms": "Si2–O4", "group": "O(Si)", "length_ang": 1.612, "bond_order": 0.74, "charge": -1.01, "hydrogen_bonds_accepted": 0}, {"atoms": "Si2–O14", "group": "O(P)", "length_ang": 1.643, "bond_order": 0.66, "charge": -0.98, "hydrogen_bonds_accepted": 0}]}], "barrier": {"at_25_C_kJ_per_mol": {"ωB97M-V": 72.5, "PBE0-D3(BJ)": 72.0, "r²SCAN-D4": 67.6, "LC-ωPBE-D3(BJ)": 68.2, "ωB97M-V in C-PCM": 77.1}, "range_over_the_methods_kJ_per_mol": 9.5, "that_range_as_percent_of_ωB97M-V's_barrier": 13, "by_ωB97M-V_it_runs": "from the separate reactants to saddle 2", "its_parts_by_ωB97M-V_kJ_per_mol": {"energy_in_a_vacuum": -32.6, "the_continuum": 30.3, "zero_point_energy": 7.9, "thermal_enthalpy": -5.9, "minus_T_times_entropy": 72.9}, "the_same_rise_by_the_structures'_B3LYP-D4_kJ_per_mol": 72.7}, "rates": [{"celsius": 25, "barrier_by_ωB97M-V_kJ_per_mol": 72.5, "log10_of_the_rate_per_second_with_1_mol_per_L_of_etchant": {"ωB97M-V": 0.1, "PBE0-D3(BJ)": 0.2, "r²SCAN-D4": 0.9, "LC-ωPBE-D3(BJ)": 0.9, "ωB97M-V in C-PCM": -0.7}, "log10_of_the_dilute_rate_constant_from_the_separate_reactants_by_ωB97M-V_L_per_mol_s": 0.1}, {"celsius": 80, "barrier_by_ωB97M-V_kJ_per_mol": 85.5, "log10_of_the_rate_per_second_with_1_mol_per_L_of_etchant": {"ωB97M-V": 0.2, "PBE0-D3(BJ)": 0.3, "r²SCAN-D4": 0.9, "LC-ωPBE-D3(BJ)": 0.9, "ωB97M-V in C-PCM": -0.5}}, {"celsius": 160, "barrier_by_ωB97M-V_kJ_per_mol": 104.3, "log10_of_the_rate_per_second_with_1_mol_per_L_of_etchant": {"ωB97M-V": 0.4, "PBE0-D3(BJ)": 0.4, "r²SCAN-D4": 1.0, "LC-ωPBE-D3(BJ)": 0.9, "ωB97M-V in C-PCM": -0.2}}], "another_path": {"mechanism": "associative: the centre takes a new group, and the bond breaks afterwards", "points": ["the reactants' complex", "saddle 1", "intermediate 1", {"point": "saddle 4", "what": "Between the two ends of its descents, H31 moves from O16 to O4.", "unstable_mode_per_cm": "539i", "that_mode_mostly_changes": ["O16–H31", "O4–H31"], "free_energy_at_25_C_kJ_per_mol": {"ωB97M-V": 76.6, "PBE0-D3(BJ)": 74.2, "r²SCAN-D4": 70.1, "LC-ωPBE-D3(BJ)": 72.1, "ωB97M-V in C-PCM": 79.7}, "energy_without_thermal_terms_by_ωB97M-V_kJ_per_mol": 2.2, "centre": "Si2", "centre's_charge": 1.86, "centre's_neighbours": [{"atoms": "Si2–O10", "group": "O(Si), which leaves", "length_ang": 1.675, "bond_order": 0.64, "charge": -1.01, "hydrogen_bonds_accepted": 1}, {"atoms": "Si2–O1", "group": "OH", "length_ang": 1.656, "bond_order": 0.73, "charge": -0.88, "hydrogen_bonds_accepted": 1, "angle_from_the_leaving_atom": 116}, {"atoms": "Si2–O3", "group": "OH", "length_ang": 1.658, "bond_order": 0.71, "charge": -0.88, "hydrogen_bonds_accepted": 0, "angle_from_the_leaving_atom": 119}, {"atoms": "Si2–O4", "group": "OH(Si)", "length_ang": 1.861, "bond_order": 0.43, "charge": -0.9, "hydrogen_bonds_accepted": 0, "angle_from_the_leaving_atom": 90}, {"atoms": "Si2–O15", "group": "O(P)", "length_ang": 1.797, "bond_order": 0.51, "charge": -0.98, "hydrogen_bonds_accepted": 0, "angle_from_the_leaving_atom": 92}], "other_changing_bonds": [{"atoms": "O4–H31", "length_ang": 1.199, "bond_order": 0.42}, {"atoms": "O16–H31", "length_ang": 1.218, "bond_order": 0.41}]}, {"point": "intermediate 3", "what": "an adduct", "molecules": "Si₄H₁₁PO₁₀ + 3 H₂O", "free_energy_at_25_C_kJ_per_mol": {"ωB97M-V": 63.5, "PBE0-D3(BJ)": 66.5, "r²SCAN-D4": 64.1, "LC-ωPBE-D3(BJ)": 62.2, "ωB97M-V in C-PCM": 61.0}, "energy_without_thermal_terms_by_ωB97M-V_kJ_per_mol": -9.3, "note": "It's the same molecule as intermediate 2, but for its conformer and any protons away from the centre, with a like group named as the one that leaves. So no saddle need be crossed between them.", "centre": "Si2", "centre's_charge": 1.88, "centre's_neighbours": [{"atoms": "Si2–O10", "group": "O(Si), which leaves", "length_ang": 1.662, "bond_order": 0.66, "charge": -1.01, "hydrogen_bonds_accepted": 1}, {"atoms": "Si2–O1", "group": "OH", "length_ang": 1.653, "bond_order": 0.73, "charge": -0.86, "hydrogen_bonds_accepted": 1, "angle_from_the_leaving_atom": 116}, {"atoms": "Si2–O3", "group": "OH", "length_ang": 1.637, "bond_order": 0.75, "charge": -0.9, "hydrogen_bonds_accepted": 0, "angle_from_the_leaving_atom": 117}, {"atoms": "Si2–O4", "group": "OH(Si)", "length_ang": 2.041, "bond_order": 0.31, "charge": -0.84, "hydrogen_bonds_accepted": 0, "angle_from_the_leaving_atom": 88}, {"atoms": "Si2–O15", "group": "O(P)", "length_ang": 1.725, "bond_order": 0.56, "charge": -0.98, "hydrogen_bonds_accepted": 0, "angle_from_the_leaving_atom": 96}], "imaginary_modes_counted_as_real_per_cm": ["34i"]}, "intermediate 2", "saddle 3", "the products' complex"], "barrier_at_25_C_kJ_per_mol": {"ωB97M-V": 76.6, "PBE0-D3(BJ)": 74.2, "r²SCAN-D4": 70.1, "LC-ωPBE-D3(BJ)": 72.1, "ωB97M-V in C-PCM": 79.7}}, "net_reaction": {"about": "That bond's reaction with the neutral reagent, between separate molecules in the continuum with no explicit water, each at 1 mol/L but for water, which is pure. Against eight measured equilibria, ωB97M-V's net reactions are 28 kJ/mol (109%) too favourable for the four in which HF replaces a borate's OH, and 6 (47%) off on average for the rest.", "smiles": "O=P(O)(O)O + O[Si]1(O)O[SiH2]O[SiH2]O[SiH2]O1 >> O=P(O)(O)O[Si](O)(O)O[SiH2]O[SiH2]O[SiH2]O", "free_energy_at_25_C_kJ_per_mol": {"ωB97M-V": 24.2, "PBE0-D3(BJ)": 17.9, "r²SCAN-D4": 19.2, "LC-ωPBE-D3(BJ)": 21.2, "CCSD(T)": 27.4, "ωB97M-V in C-PCM": 27.1}, "energy_without_thermal_terms_by_ωB97M-V_kJ_per_mol": -37.3}, "other_saddles_or_held_points": {"about": "These are the structures' own B3LYP-D4 energies, with no thermal terms, above the reactants' complex. None is on the paths above.", "list": [{"between": ["the reactants' complex", "an adduct"], "is_a_saddle": true, "energy_kJ_per_mol": 53.7, "changing_bonds_ang": ["Si–O 2.35", "O–H 1.05", "O–H 1.45"]}, {"between": ["an adduct", "an adduct"], "is_a_saddle": true, "energy_kJ_per_mol": 68.0, "changing_bonds_ang": ["O–H 1.14", "O–H 1.61", "O–H 1.29"]}, {"between": ["the products' complex", "an adduct"], "is_a_saddle": true, "energy_kJ_per_mol": 68.2, "changing_bonds_ang": ["Si–O 2.02", "O–H 1.16", "O–H 1.56", "O–H 1.26", "O–H 1.02"]}, {"between": ["the products' complex", "an adduct"], "is_a_saddle": true, "energy_kJ_per_mol": 72.9, "changing_bonds_ang": ["Si–O 1.92", "O–H 1.42", "O–H 1.24", "O–H 1.56", "O–H 1.41", "O–H 1.18", "O–H 1.02", "O–H 1.07", "O–H 1.07"]}]}, "starts_in_the_search": 9866, "series": ["Si(OH)₂ in a ring of O and SiH₂, in which what changes is the ring's size", "Si(OH)₂–O in the ring Si(OH)₂O(SiH₂O)₃ with each etchant"], "structures_ang": {"the separate cluster": ["O -2.211 0.746 1.467", "Si -0.635 1.121 1.252", "O -0.137 2.342 2.213", "O -0.339 1.629 -0.256", "Si 0.154 1.433 -1.803", "O 0.907 -0.010 -1.973", "Si 0.904 -1.643 -1.851", "O 0.409 -2.089 -0.355", "Si 0.445 -1.830 1.262", "O 0.181 -0.243 1.573", "H -2.886 1.430 1.338", "H -0.275 2.275 3.170", "H -1.032 1.480 -2.681", "H 1.126 2.494 -2.123", "H -0.047 -2.215 -2.824", "H 2.286 -2.110 -2.078", "H 1.777 -2.171 1.799", "H -0.627 -2.641 1.869"], "the reactants' complex": ["O -0.937 -1.951 3.025", "Si -0.481 -0.731 2.051", "O -0.226 -1.211 0.505", "O -1.613 0.429 1.968", "Si -2.074 1.856 1.296", "O -0.750 2.689 0.822", "Si 0.687 3.383 1.193", "O 1.571 2.384 2.137", "Si 2.106 0.948 2.697", "O 0.884 -0.147 2.695", "O 1.431 -0.266 -3.188", "P 1.049 0.965 -2.282", "O 1.333 0.558 -0.782", "O -0.502 1.204 -2.418", "O 1.826 2.160 -2.661", "O 0.907 -3.350 -0.395", "O 0.007 -2.446 -2.843", "O -1.884 -0.888 -1.642", "H -1.743 -2.450 2.824", "H 0.219 -2.091 0.265", "H -2.810 2.613 2.327", "H -2.900 1.592 0.105", "H 1.404 3.659 -0.062", "H 0.438 4.619 1.965", "H 3.196 0.452 1.834", "H 2.546 1.127 4.092", "H -2.845 -0.854 -1.516", "H 0.736 -0.130 -0.378", "H -1.101 0.438 -2.144", "H 0.629 -3.205 -1.331", "H 0.497 -4.188 -0.131", "H -0.172 -2.964 -3.643", "H 0.901 -1.118 -3.065", "H -1.481 -1.034 -0.755", "H -0.852 -2.050 -2.565"], "saddle 1": ["O 0.492 -0.404 -2.596", "Si -0.333 -0.155 -1.187", "O -1.257 -1.344 -0.511", "O -1.573 0.820 -1.739", "Si -3.194 0.985 -1.711", "O -3.673 1.453 -0.208", "Si -3.198 2.104 1.214", "O -1.560 1.974 1.359", "Si -0.154 2.299 0.573", "O 0.398 0.910 -0.139", "O 2.820 -2.324 1.425", "P 2.591 -1.459 0.157", "O 2.844 0.054 0.550", "O 3.751 -1.906 -0.785", "O 1.235 -1.584 -0.461", "O -1.217 -0.902 2.409", "O 1.173 -1.863 3.303", "O 3.098 -1.143 -3.152", "H 0.091 0.040 -3.360", "H -0.751 -2.141 -0.287", "H -3.874 -0.289 -2.021", "H -3.558 2.043 -2.674", "H -3.575 3.532 1.246", "H -3.800 1.342 2.321", "H 0.868 2.676 1.563", "H -0.382 3.346 -0.441", "H 2.155 -2.134 2.200", "H 2.025 0.577 0.351", "H 3.585 -1.612 -1.755", "H -1.346 -1.085 1.458", "H -1.259 0.067 2.466", "H 0.317 -1.488 2.961", "H 1.526 -1.191 3.907", "H 2.167 -0.854 -2.992", "H 3.569 -0.345 -3.442"], "intermediate 1": ["O 0.529 -0.386 -2.598", "Si -0.164 -0.224 -1.083", "O -1.252 -1.318 -0.431", "O -1.411 0.820 -1.631", "Si -3.026 0.936 -1.691", "O -3.612 1.394 -0.215", "Si -3.158 2.161 1.156", "O -1.521 2.069 1.328", "Si -0.109 2.353 0.534", "O 0.499 0.933 -0.048", "O 2.614 -2.434 1.339", "P 2.532 -1.446 0.158", "O 2.848 0.005 0.679", "O 3.653 -1.902 -0.808", "O 1.178 -1.424 -0.515", "O -1.282 -0.850 2.419", "O 1.026 -2.009 3.235", "O 3.074 -1.160 -3.159", "H 0.065 0.122 -3.280", "H -0.860 -2.175 -0.207", "H -3.680 -0.343 -2.040", "H -3.377 1.989 -2.668", "H -3.555 3.583 1.076", "H -3.765 1.481 2.313", "H 0.880 2.831 1.518", "H -0.329 3.332 -0.546", "H 1.956 -2.246 2.140", "H 2.053 0.586 0.507", "H 3.495 -1.597 -1.793", "H -1.392 -1.003 1.458", "H -1.244 0.117 2.502", "H 0.193 -1.554 2.930", "H 1.424 -1.416 3.892", "H 2.142 -0.844 -3.025", "H 3.576 -0.380 -3.445"], "saddle 2": ["O -2.092 1.146 0.336", "Si -0.789 0.224 -0.144", "O 0.112 0.532 -1.491", "O -0.276 -0.993 0.881", "Si 1.202 -1.505 1.386", "O 2.290 -1.340 0.172", "Si 3.159 -0.303 -0.755", "O 2.804 1.246 -0.350", "Si 1.586 2.271 0.038", "O 0.309 1.446 0.719", "O -2.167 -2.999 0.354", "P -2.056 -2.420 -1.124", "O -0.669 -2.996 -1.632", "O -3.221 -2.859 -1.923", "O -1.906 -0.886 -1.024", "O 0.307 -1.378 -3.493", "O -0.162 1.800 3.062", "O -2.567 2.620 2.589", "H -2.940 0.780 0.043", "H 0.043 -0.077 -2.256", "H 1.646 -0.717 2.553", "H 1.080 -2.938 1.707", "H 4.593 -0.509 -0.474", "H 2.853 -0.560 -2.174", "H 1.172 3.060 -1.132", "H 2.080 3.148 1.120", "H -1.554 -2.525 0.955", "H -0.264 -2.469 -2.381", "H -0.158 -1.382 -4.345", "H 1.251 -1.449 -3.708", "H -2.655 3.565 2.391", "H -1.085 2.221 3.037", "H 0.107 1.628 1.898", "H 0.447 2.448 3.455", "H -2.483 2.172 1.711"], "intermediate 2": ["O -0.409 2.266 1.503", "Si -0.056 0.871 0.698", "O -1.184 0.024 -0.142", "O 1.308 0.073 1.155", "Si 1.909 -1.436 1.302", "O 0.968 -2.499 0.478", "Si -0.525 -3.150 0.306", "O -1.538 -2.544 1.446", "Si -2.152 -1.211 2.165", "O -0.990 -0.010 2.261", "O 1.768 -0.053 -2.119", "P 1.884 1.440 -1.599", "O 1.659 2.400 -2.834", "O 3.220 1.672 -1.011", "O 0.658 1.692 -0.678", "O -0.752 2.179 -3.969", "O 0.136 0.435 4.538", "O -0.780 -0.314 -2.825", "H -0.070 3.061 1.065", "H -1.092 -0.048 -1.121", "H 3.260 -1.475 0.715", "H 1.928 -1.810 2.733", "H -0.433 -4.604 0.539", "H -1.027 -2.854 -1.048", "H -3.339 -0.720 1.453", "H -2.461 -1.561 3.566", "H -0.759 2.297 -4.933", "H 0.757 2.353 -3.266", "H 0.854 -0.291 -2.453", "H -1.416 2.802 -3.630", "H -0.914 0.505 -3.357", "H 0.327 1.380 4.656", "H 1.005 0.001 4.555", "H -0.556 0.177 3.163", "H -1.188 -1.046 -3.312"], "saddle 3": ["O -0.431 2.278 1.483", "Si -0.021 0.940 0.626", "O -1.174 0.078 -0.147", "O 1.289 0.120 1.154", "Si 1.876 -1.396 1.322", "O 0.947 -2.456 0.485", "Si -0.539 -3.126 0.310", "O -1.559 -2.551 1.455", "Si -2.180 -1.235 2.210", "O -1.044 -0.034 2.334", "O 1.776 -0.034 -2.133", "P 1.913 1.469 -1.654", "O 1.673 2.406 -2.899", "O 3.250 1.706 -1.074", "O 0.695 1.748 -0.718", "O -0.738 2.149 -4.011", "O 0.191 0.372 4.611", "O -0.770 -0.320 -2.816", "H -0.120 3.109 1.091", "H -1.094 -0.031 -1.124", "H 3.238 -1.442 0.762", "H 1.864 -1.754 2.757", "H -0.421 -4.582 0.522", "H -1.045 -2.822 -1.041", "H -3.358 -0.740 1.480", "H -2.528 -1.643 3.587", "H -0.751 2.247 -4.977", "H 0.768 2.346 -3.327", "H 0.861 -0.277 -2.461", "H -1.398 2.781 -3.680", "H -0.908 0.487 -3.364", "H 0.482 1.295 4.683", "H 1.011 -0.147 4.629", "H -0.582 0.123 3.214", "H -1.172 -1.065 -3.288"], "the products' complex": ["O 1.507 0.443 -2.423", "Si 1.022 0.973 -0.976", "O 2.045 2.116 -0.414", "O -0.500 1.501 -1.019", "Si -1.961 1.983 -0.454", "O -2.925 0.686 -0.223", "Si -3.202 -0.924 -0.318", "O -2.171 -1.608 -1.386", "Si -1.532 -1.762 -2.888", "O 0.110 -1.813 -2.794", "O 0.323 -2.314 1.317", "P 0.693 -0.891 1.469", "O 1.927 -0.706 2.422", "O 1.149 -0.267 0.095", "O -0.491 -0.023 1.995", "O 0.997 -3.548 -1.028", "O 0.161 2.190 3.104", "O 2.755 1.794 2.262", "H 1.059 -0.393 -2.720", "H -0.256 0.869 2.454", "H -1.795 2.694 0.826", "H -2.569 2.845 -1.485", "H -4.593 -1.108 -0.779", "H -2.977 -1.548 0.997", "H -2.059 -3.014 -3.472", "H -1.861 -0.582 -3.713", "H 1.955 -3.689 -1.026", "H 2.679 2.024 1.309", "H 0.513 -2.484 -2.159", "H 0.791 -3.131 -0.155", "H 2.334 0.218 2.415", "H 0.050 2.162 4.067", "H 1.134 2.204 2.950", "H 2.062 3.001 -0.809", "H 3.625 2.101 2.560"], "saddle 4": ["O 0.096 -1.129 -1.249", "Si -0.123 -0.523 0.276", "O -1.244 -1.091 1.359", "O -1.509 0.529 -0.385", "Si -3.081 0.609 0.167", "O -3.126 1.284 1.658", "Si -2.246 1.603 3.005", "O -0.715 2.021 2.591", "Si 0.400 2.273 1.421", "O 0.747 0.854 0.664", "O 3.005 -1.665 2.721", "P 2.643 -1.575 1.288", "O 3.215 -0.264 0.576", "O 3.310 -2.765 0.495", "O 1.130 -1.599 0.984", "O -1.039 1.988 -2.253", "O 2.103 -2.956 -1.856", "O 0.193 0.177 -3.633", "H 0.802 -1.803 -1.366", "H -0.907 -1.720 2.011", "H -3.726 -0.713 0.175", "H -3.763 1.531 -0.763", "H -2.879 2.750 3.684", "H -2.194 0.418 3.881", "H 1.644 2.748 2.052", "H -0.126 3.246 0.440", "H 1.784 -3.844 -2.086", "H 2.517 0.430 0.527", "H 2.941 -2.884 -0.429", "H -0.437 2.709 -2.004", "H -1.250 1.267 -1.294", "H -0.545 1.395 -2.911", "H 2.604 -2.654 -2.632", "H 0.145 -0.394 -2.826", "H -0.370 -0.256 -4.294"], "intermediate 3": ["O 0.337 -1.204 -1.818", "Si 0.034 -0.549 -0.331", "O -1.232 -0.938 0.631", "O -1.389 0.585 -1.256", "Si -3.002 0.707 -0.804", "O -3.113 1.464 0.639", "Si -2.314 1.851 2.019", "O -0.766 2.262 1.664", "Si 0.431 2.368 0.557", "O 0.841 0.859 0.028", "O 2.362 -2.129 2.597", "P 2.501 -1.677 1.191", "O 3.145 -0.225 1.082", "O 3.442 -2.637 0.381", "O 1.168 -1.611 0.418", "O -0.519 1.927 -3.258", "O -0.479 -2.116 2.966", "O 2.866 -2.368 -2.154", "H -0.180 -0.896 -2.575", "H -0.995 -1.402 1.477", "H -3.628 -0.621 -0.758", "H -3.620 1.571 -1.829", "H -2.987 3.026 2.602", "H -2.308 0.711 2.952", "H 1.628 2.920 1.215", "H -0.011 3.196 -0.581", "H 0.504 -2.130 2.958", "H 2.520 0.413 0.668", "H 3.297 -2.572 -0.625", "H -1.161 2.011 -3.982", "H -1.079 1.137 -2.061", "H -0.315 2.839 -2.993", "H -0.717 -1.558 3.722", "H 1.952 -2.000 -2.122", "H 2.788 -3.212 -2.624"]}, "run_times": ["search by a learned potential (OrbMol-v2) plus a model of solvation (35 atoms): 748 s on 32 vCPUs (AMD EPYC).", "convergence of saddles, with the descents to their ends, by B3LYP-D4 in C-PCM water, in PySCF, 9 runs (35 atoms): 584 to 1,977 s each on 16 vCPUs (AMD EPYC, Intel Xeon).", "relaxation of the lowest candidates by B3LYP-D4 in C-PCM water, in PySCF, 6 runs (26 to 35 atoms): 609 to 1,143 s each on 16 vCPUs (AMD EPYC).", "vibrations by B3LYP-D4 in C-PCM water, in PySCF, 19 runs (26 to 35 atoms): 705 to 1,383 s each on 32 vCPUs (AMD EPYC, Intel Xeon).", "def2-TZVPD single points in PySCF, in four functionals in SMD water, and in ωB97M-V also in C-PCM and a vacuum, 15 runs (35 atoms): 638 to 1,058 s each on 16 vCPUs (AMD EPYC, Intel Xeon).", "search by a learned potential (OrbMol-v2) plus a model of solvation, 4 runs (17 to 26 atoms): 283 to 428 s each on 16 vCPUs (AMD EPYC, Intel Xeon).", "relaxation of the lowest candidates by B3LYP-D4 in C-PCM water, in PySCF (18 atoms): 342 s on 8 vCPUs (AMD EPYC).", "vibrations by B3LYP-D4 in C-PCM water, in PySCF, 3 runs (17 to 18 atoms): 212 to 242 s each on 16 vCPUs (AMD EPYC).", "relaxation of the lowest candidates by B3LYP-D4 in C-PCM water, in PySCF, 3 runs (8 to 17 atoms): 66 to 276 s each on 4 vCPUs (AMD EPYC, Intel Xeon).", "def2-TZVPD single points in PySCF, in four functionals in SMD water, and in ωB97M-V also in C-PCM and a vacuum, 4 runs (8 to 18 atoms): 177 to 450 s each on 4 vCPUs (AMD EPYC, Intel Xeon).", "search by a learned potential (OrbMol-v2) plus a model of solvation (8 atoms): 161 s on 4 vCPUs (AMD EPYC).", "vibrations by B3LYP-D4 in C-PCM water, in PySCF (8 atoms): 79 s on 4 vCPUs (AMD EPYC).", "def2-TZVPD single points in PySCF, in four functionals in SMD water, and in ωB97M-V also in C-PCM and a vacuum (26 atoms): 813 s on 8 vCPUs (AMD EPYC)."]}